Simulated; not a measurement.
{"film": "amorphous In–Ga–Zn oxide (In:Ga:Zn = 2:1:3)", "defect": "an oxygen vacancy", "method": "Plane-wave PAW DFT in VASP 6.6.1, with the potentials In_d, Ga_d_GW, Zn, O and H, at 450 eV, in a periodic amorphous cell of about 72 metal atoms, made self-consistent at the one k-point (¼, ¼, ¼). Each run begins with a rough one in PBEsol, which in a charged cell gives a BRMIX warning, as it starts from neutral atoms. Every run is a single point at a structure that r²SCAN relaxed in our DFT code, in a cell that a learned potential had quenched. A defect's structure is a minimum from a search about one site. It needn't be the lowest there, nor its charge the stable one. The cell has one defect for about 100 O, and a uniform background cancels any charge. Its O are matched to the perfect film's by the least movement, which also names any vacant site, and a distance from the defect is from the nearest of that site and its H. r²SCAN and LAK are meta-GGAs, and HSE06 is a screened hybrid. A shift is a core electron's binding energy, as XPS sees it, less its element's mean in the perfect cell. An initial-state shift has no hole, and is that of the depth of r²SCAN's 1s level, for the metals too. A shift with the hole comes from the cost in total energy of taking an electron from one atom's O 1s, In 3d, Ga 2p or Zn 2p shell and out of the cell, while the valence electrons relax, without spin, and the atoms and the other core electrons are held. That cost less the 1s level's depth is set against its mean over eight O, or two atoms of that metal, drawn at random from the perfect cell, and the difference is added to the initial-state shift. A defect's cell is aligned with the perfect one on the levels of the half of the atoms that lie furthest from the defect. The atoms described are any hydroxyl's O, the nearest metal to any H on metal and, where electrons are trapped, the nearby metal or pair of metals whose spheres gain most s electrons in r²SCAN. Beside an H, those must also match the metals that hold the electrons in our DFT code. If that leaves no O or no metal, the most changed one is added, which is that within 4 Å whose 1s level the defect moves most, up or down. In, Ga and Zn count as bonded to O within 2.65, 2.35 and 2.5 Å, and to H within 2.45, 2.2 and 2.25, and H to O within 1.3.", "film's_making": "The film is modelled by 7 cubic, periodic and stoichiometric cells of 162 atoms, with no surface and no hydrogen of their own. A learned potential cooled each from a melt, at 10 K/ps from 1,900 to 700 K, at no pressure. 3 more of this film's cells were dropped for beginning to crystallise. r²SCAN relaxed the cells to zero pressure, though a cube keeps a shear stress of about 1 GPa, and aged them: it put a vacancy (neutral, and +2) or a proton at each O, or a hydride beside each metal atom, relaxed, undid that and relaxed again, and kept any form that was over 0.04 eV lower with no O–O or metal–metal bond. A wider search can still find lower ones. A sputtered or ALD film isn't made so, and its structure may differ.", "known_errors": "An initial-state shift can have the wrong sign beside a defect: in our first 450 or so defects, r²SCAN's hole added 0.4 to 1.0 eV at a hydroxyl, and took 0.3 to 1.0 eV from a metal with trapped electrons, 0.2 ± 0.1 from a hydride's metal and 0.1 ± 0.2 from an O beside a vacancy. Beside a charged defect that was alone, with no free carriers, the shifts would be roughly 0.2 eV higher for each positive charge and lower for each negative one, which can be 100% of them, and that isn't added. The few drawn atoms leave the zero of the shifts with a hole unsure by about 0.04 eV, or 8% of a shift of 0.5 eV. In five defects' cells, a cutoff of 600 eV or four k-points moved r²SCAN's shifts by at most 0.01 eV, or 2% of their mean size. Between gases, such shifts were within about 5% of those of PySCF with all electrons, though each metal had only two or three gases. No larger cell was tried, and no second code has repeated a film.", "lab_check": "Against hydroxyls' measured O 1s shifts in eight crystalline hydroxides and oxyhydroxides, r²SCAN's were 14% (0.16 eV) off on average, mostly too small, which passes our bar of 25%. LAK's and HSE06's were 12% off. In amorphous InGaZnO₄, ZnGa₂O₄ and ZnAl₂O₄, seven separations of O 1s from a metal's line, less the same in that metal's own oxide, were 92% (0.23 eV) off in r²SCAN, which misses that bar, though the sources themselves scatter by 0.1 to 0.3 eV. The shifts of metal–metal bonds in GaSe and InSe had the right sign and were 33% too small, but are too few for a test. No shift at a vacancy or a hydride was checked.", "series": "XPS shifts: oxygen vacancies in amorphous In–Ga–Zn oxide (In:Ga:Zn = 2:1:3)", "cell": {"name": "cell 7, site 72, from a later search", "atoms_with_no_defect": "In24 Ga12 Zn36 O90", "side_Å": 12.76, "film's_density_g/cm³": 6.06}, "charge": "+2", "metals_about_the_vacant_site_in_the_perfect_film": "Ga2Zn2", "atoms_within_4_Å_of_the_defect_or_described_below,_by_their_numbers_in_this_cell,_xyz_in_Å": "the vacant site: 0.00 0.00 0.00; Ga 31: -1.66 -0.02 1.01; O 152: -1.41 -1.42 -0.31; O 150: 1.31 -1.67 -0.69; O 130: -0.51 1.25 1.80; Zn 37: 0.83 2.15 0.67; Ga 35: -0.12 -1.59 -1.85; Zn 52: 2.16 -1.02 0.86; O 72: 0.67 2.35 -1.21; O 94: 2.20 0.97 1.42; O 153: -2.80 1.14 0.17; O 127: -1.50 -0.42 -2.72; O 89: -1.98 -1.15 2.46; O 78: 1.62 -1.49 2.72; Zn 50: 2.35 1.83 -1.94; Zn 45: -0.22 -2.03 2.95; Zn 58: -1.73 -3.10 0.61; In 10: -2.83 1.34 -1.98; Zn 41: -2.89 -1.64 -1.71", "about_this_form": ["The film doesn't go back once this defect is undone, so its changes include a lasting rearrangement."], "atoms": [{"line": "O 1s of atom 127", "is": "the most changed O within 4 Å", "neighbours_(and_how_many_O_each_metal_has)": "Zn at 1.94 Å (4 O), Ga at 2.01 Å (5 O), Zn at 2.12 Å (4 O), In at 2.33 Å (6 O)", "from_the_defect_Å": 3.14, "in_the_perfect_film": "Zn at 1.89 Å (3 O), Ga at 1.90 Å (5 O), In at 2.12 Å (6 O)", "moved_from_there_Å": 0.43, "initial-state_shift_in_r²SCAN_eV": 0.55, "of_which_the_change_from_the_perfect_film_eV": 0.56, "shift_with_the_hole_eV": {"r²SCAN": 0.33, "LAK": 0.35, "HSE06": 0.36}}, {"line": "Zn 2p of atom 41", "is": "the most changed metal within 4 Å", "neighbours": "O at 1.92, 1.93, 2.05 and 2.12 Å; nearest metal Ga at 2.78 Å", "from_the_defect_Å": 3.74, "in_the_perfect_film": "O at 1.87, 1.93, 1.96 and 2.01 Å; nearest metal Zn at 2.87 Å", "moved_from_there_Å": 1.05, "initial-state_shift_in_r²SCAN_eV": 0.32, "of_which_the_change_from_the_perfect_film_eV": 0.76, "shift_with_the_hole_eV": {"r²SCAN": 0.36, "LAK": 0.39, "HSE06": 0.37}}], "other_atoms_within_4_Å": {"columns": "the atom (and its neighbours), its distance from the defect in Å, its initial-state shift in r²SCAN, and the change in that from the perfect film, in eV", "rows": ["Ga 31 (4 O) 1.94 0.28 0.42", "O 152 (Ga2Zn2) 2.02 0.55 0.51", "O 150 (GaZn2, was GaZn3) 2.23 -0.34 -0.03", "O 130 (Ga2Zn, was GaZn2) 2.25 0.12 0.34", "Zn 37 (4 O) 2.40 -0.21 0.44", "Ga 35 (5 O) 2.44 0.48 0.30", "Zn 52 (4 O, was 5 O) 2.53 -0.30 0.28", "O 72 (InZn2) 2.72 -0.42 0.26", "O 94 (In2Zn2) 2.79 -0.07 0.05", "O 153 (InGaZn) 3.03 -0.28 0.04", "O 89 (In2GaZn, was InGaZn) 3.36 0.05 -0.01", "O 78 (InZn3) 3.50 0.19 0.02", "Zn 50 (4 O) 3.55 -0.41 -0.04", "Zn 45 (4 O) 3.59 -0.23 -0.11", "Zn 58 (4 O) 3.61 0.00 -0.09", "In 10 (6 O) 3.71 0.44 0.21"]}, "initial-state_shifts_in_r²SCAN_of_the_cell's_89_O": {"mean_change_from_the_perfect_film_of_the_9_within_4_Å_eV": 0.19, "greatest_eV": {"here": 0.87, "at_the_same_sites_in_the_perfect_film": 0.89}, "number_over_+0.8_eV": {"here": 1, "at_the_same_sites_in_the_perfect_film": 1}}, "rough_addition_to_the_shifts_beside_the_defect_if_it_were_alone,_with_no_background_or_free_carriers,_as_a_point_charge_in_the_film's_calculated_static_permittivity_eV": 0.36, "mean_seconds_for_one_hole_on_16_vCPUs,_with_the_last_two_starting_from_r²SCAN's_orbitals": {"the start in PBEsol": 253, "r²SCAN": 406, "LAK": 489, "HSE06": 2541}, "run_times": ["r²SCAN ground state, with core levels and field gradients, in VASP, 2 runs (161 to 162 atoms): 465 to 673 s each on 16 vCPUs (AMD EPYC, Intel Xeon).", "single points with a core hole in r²SCAN, then LAK, then HSE06, in VASP, 2 runs (161 atoms): 3,380 to 4,001 s each on 16 vCPUs (AMD EPYC).", "LAK ground state, with core levels and field gradients, in VASP (161 atoms): 692 s on 16 vCPUs (Intel Xeon).", "HSE06 ground state, with core levels and field gradients, in VASP (161 atoms): 3,200 s on 16 vCPUs (AMD EPYC)."]}